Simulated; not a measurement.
{"formula": "LaRuIr2Ga4", "space_group": "R-3m", "property": "Mössbauer parameters", "of": {"nucleus": "99Ru"}, "method": {"name": "r²SCAN", "program": "dft", "known_error": "In our tests its isomer shifts missed 11 measured ones by 0.06 mm/s on average, of a range of 1.9."}, "notes": ["The parameters are for atoms at rest. Velocities are for the γ ray of 89.4 keV. The coupling is eQVzz, for the excited level's tabulated quadrupole moment Q of +231 mb (Stone, IAEA, INDC(NDS)-0833, 2021).", "The isomer shift is against Ru metal, from the density at the nucleus by a straight line that is fitted to the measured shifts of 11 sites. Four of those are complex ions, which we calculated in salts of our own choice. We haven't compared this nucleus's calculated couplings with measured ones.", "Spin–orbit coupling is left out, which can move the gradients at and beside Ir. In our tests it moved some heavy elements' by next to nothing, and Bi's in Bi₂Se₃ by over half."], "structure": {"cell": {"a": 4.234, "c": 26.716}, "sites": [["La", "3a", 0, 0, 0], ["Ru", "3b", 0, 0, 0.5], ["Ir", "6c", 0, 0, 0.2345], ["Ga", "6c", 0, 0, 0.1337], ["Ga", "6c", 0, 0, 0.406]], "relaxed_in": "r²SCAN", "starting_structure": "a calculated one from the Alexandria database"}, "values": {"sites": {"Ru": {"isomer_shift_mm_per_s": -0.7, "quadrupole_coupling_mm_per_s": -0.25, "Vzz_1e21_V_per_m2": -3.25, "asymmetry": 0, "Vzz_axis": "along c (towards a neighbouring Ga)"}}}, "ground_state": {"method": "r²SCAN", "program": "dft", "energy_above_hull_meV_per_atom": 77, "magnetic_order": "none"}, "notes_on_the_results": {"notes": ["By Löwdin's projections, Ru's d orbitals hold 7.59 electrons, and dxy + dx²−y² − (dxz + dyz)/2 − dz² is −0.03, with z along the axis of Vzz. These counts move charge from anions to cations, so they compare only between sites with like neighbours, and to about 0.03 electron. A positive imbalance makes Vzz more positive, but uneven p orbitals, which aren't counted, often outweigh it."]}, "run_times": {"this_property": ["r²SCAN single point with electric field gradients (8 atoms, 3,267 k-points): 16 s on 16 vCPUs (AMD EPYC).", "r²SCAN single point with electric field gradients (8 atoms, 1,350 k-points): 16 s on 4 vCPUs (AMD EPYC).", "r²SCAN single point (8 atoms, 722 k-points): 24 s on 4 vCPUs (AMD EPYC).", "Together these used 6.9 vCPU-minutes."]}}